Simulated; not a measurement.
{"formula": "Sn2TeI2", "space_group": "R-3m", "property": "spin–orbit splittings at the band edges", "method": {"name": "r²SCAN with spin–orbit coupling", "program": "dft", "known_error": "In our tests on 11 semiconductors with no atom heavier than tellurium, r²SCAN's split-off energies were typically 5% under the measured ones (in Carrier and Wei, arXiv:cond-mat/0403409), while its gaps are usually too narrow, and its spin splittings have had only one test against measurement (Sakano et al., arXiv:1205.3005)."}, "notes": ["The bands, and so the gap, were made self-consistent with spin–orbit coupling, with no atom moved.", "The crystal has an inversion, which with time reversal keeps every level twofold, so no band's spins are split.", "The remaining notes are on the crystal's structure and ground state.", "With spin–orbit coupling a gap in r²SCAN+rVV10 is usually too narrow, so it needn't be nearer the real one than the gap without."], "caution": "The crystal's structure or ground state is in some doubt; see the notes after the results.", "values": {"r²SCAN_gap_without_the_coupling_eV": 1.06, "r²SCAN_gap_with_the_coupling_eV": 0.86, "valence_top_at": "Γ", "conduction_bottom_at": "Γ", "valence_spin_splitting_meV": 0, "valence_spin_splitting_coefficient_α_eV_Å": 0, "conduction_spin_splitting_meV": 0, "conduction_spin_splitting_coefficient_α_eV_Å": 0}, "structure": {"cell": {"a": 4.474, "c": 32.076}, "sites": [["Sn", "6c", 0, 0, 0.3907], ["Te", "3a", 0, 0, 0], ["I", "6c", 0, 0, 0.2178]], "relaxed_in": "r²SCAN+rVV10", "starting_structure": "a calculated one, made by putting other elements into a structure from the Materials Project or the Crystallography Open Database and relaxing it with the learned potential PET-OMat"}, "ground_state": {"method": "r²SCAN+rVV10", "program": "dft", "energy_above_hull_meV_per_atom": 13, "magnetic_order": "none"}, "notes_on_the_results": {"notes": ["Without the coupling, the conduction edge at Γ has three levels within 410 meV. With it, the second pair of levels there lies 484 meV higher than the first, and the third 737 meV higher. The closest fit to one threefold level has a split-off energy of 494 meV. That doesn't count as a value, since levels so far apart may be unrelated, and fit by chance.", "Without the coupling, the valence edge isn't a threefold level that lies clear of the other bands, so it gets no split-off energy.", "The remaining notes are on the crystal's structure and ground state.", "At its size, the gap in r²SCAN+rVV10 is typically 20 to 40% too narrow, by our tests, and can be under half the real one."]}, "run_times": {"this_property": ["r²SCAN single point, 2 runs (5 atoms): 5 s (50 k-points) and 10 s (338 k-points) on 4 vCPUs (Intel Xeon).", "r²SCAN single point with band energies, 4 runs (5 atoms, 50 k-points): from 4 s (bands at 12 k-points) to 8 s (bands at 48 k-points) on 4 vCPUs, summing to 24 s.", "r²SCAN+SOC single point with band energies (5 atoms, 50 k-points, with a search for the band edges over many further k-points): 6 s on 16 vCPUs (AMD EPYC).", "Together these used 4.2 vCPU-minutes."]}}